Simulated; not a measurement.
{"formula": "Au6InGe2", "space_group": "C2/m", "property": "relaxed structure and formation energy", "method": {"name": "r²SCAN", "program": "dft", "known_error": "On alloys and other crystals with few anions or none in our tests, it missed measured formation enthalpies by 0.05 eV per atom and volumes by 1.5% on average. Its competing phases and elements may have used any of our builds. Put on one zero, their energies agreed within 0.13 meV per atom in nine of ten, but about one magnetic run in fifty ended in another state."}, "notes": ["The values with spin–orbit coupling rest on a further run, with no atom moved. All the others leave it out.", "The hull is built from a list of measured and predicted phases of these elements, in the same method. Most of those were relaxed by a learned potential and then loosely by DFT, which in a few left the potential's cell as it was.", "In our tests the cohesive energies of 22 transition metals missed by 0.4 eV per atom on average, and a compound carries its elements' errors in proportion.", "The states at the Fermi level are averaged over about 0.1 eV.", "A label such as Au1 counts that element's sites, in the structure's order.", "The formation energy is relative to fcc Au, tetragonal In and diamond Ge.", "Our list of phases has no other structure of this formula, so none was compared."], "caution": "Some of these results are doubtful; see the notes after them.", "values": {"formation_energy_eV_per_atom": 0.013, "energy_above_hull_meV_per_atom": 77, "cohesive_energy_eV_per_atom": 3.4, "band_gap_eV": 0.0, "states_at_fermi_level_per_eV_per_atom": 0.29, "unenhanced_sommerfeld_coefficient_mJ_per_K2_per_mol_of_atoms": 0.67, "density_g_per_cm3": 13.45, "volume_Å3_per_atom": 19.78, "magnetic_order": "none", "formation_energy_with_spin_orbit_eV_per_atom": 0.01, "band_gap_with_spin_orbit_eV": 0.0, "states_at_fermi_level_with_spin_orbit_per_eV_per_atom": 0.3, "dimensions_of_bonding": 3, "is_polar": false, "nearest_neighbours_Å": {"Au–Ge": 2.57, "Au–Au": 2.76, "Au–In": 2.76}, "neighbours": {"Au1": "2 Ge at 2.57 Å, 5 Au at 2.82 to 3.29 Å and 1 In at 3.13 Å", "Au2": "3 Ge (1 at 2.59 and 2 at 2.65 Å), 4 Au (2 at 2.82 and 2 at 2.84 Å) and 1 In at 3.24 Å [1 more Au at 3.19 Å]", "Au3": "5 Au (2 at 2.76, 2 at 2.84 and 1 at 2.87 Å), 2 In at 2.76 Å and 1 Ge at 3.39 Å", "In": "8 Au (4 at 2.76, 2 at 3.13 and 2 at 3.24 Å)", "Ge": "6 Au (5 at 2.57 to 2.65 and 1 at 3.39 Å) and 2 Ge at 3.26 Å"}, "shortest_distances_of_other_pairs_Å": {"In–In": 3.84}, "lowest_mixture_of_other_formulas": [{"formula": "Au5In", "space_group": "R32", "share_of_atoms": 0.667, "formation_energy_eV_per_atom": -0.095, "structure_is_from": "Alexandria"}, {"formula": "Ge", "share_of_atoms": 0.222}, {"formula": "Au", "share_of_atoms": 0.111}], "energy_above_that_mixture_meV_per_atom": 77}, "structure": {"cell": {"a": 10.503, "b": 3.84, "c": 9.368, "beta": 109.52}, "sites": [["Au", "4i", 0.0444, 0, 0.6861], ["Au", "4i", 0.2577, 0, 0.3095], ["Au", "4i", 0.2997, 0, 0.9268], ["In", "2a", 0, 0, 0], ["Ge", "4i", 0.3727, 0, 0.6004]], "relaxed_in": "r²SCAN", "before_relaxation": {"source": "a calculated one from the Alexandria database", "space_group": "C2/m", "cell": {"a": 8.931, "b": 4.759, "c": 8.534, "beta": 105.32}, "sites": [["Au", "4i", 0.0349, 0, 0.6725], ["Au", "4i", 0.2819, 0, 0.298], ["Au", "4i", 0.322, 0, 0.941], ["In", "2a", 0, 0, 0], ["Ge", "4i", 0.3882, 0, 0.6285]]}}, "notes_on_the_results": {"notes": ["DFT reaches this structure both by itself and after a learned potential has taken the relaxation's first steps. No distortion of lower symmetry was looked for, except any that an order of spins or orbitals brings, so the crystal may be unstable against one.", "The crystal's relaxation moved far from the starting structure.", "No lower state came from starting with parallel or opposed spins."]}, "run_times": {"relaxation_and_ground_state": ["The learned potential PET-MAD, first guess at the structure, which DFT may not use (9 atoms): 29 s on 4 vCPUs (AMD EPYC).", "r²SCAN single point, 8 runs (9 atoms): from 10 s (180 k-points, light settings) to 32 s (180 k-points, spin-polarised, light settings) on 4 vCPUs (AMD EPYC), summing to 2.4 min.", "r²SCAN single point, 5 runs: from 8 s (9 atoms, 540 k-points) to 20 s (18 atoms, 90 k-points, spin-polarised, light settings) on 16 vCPUs (AMD EPYC), summing to 78 s.", "r²SCAN relaxation, 5 runs (9 atoms): from 11 s (240 k-points, 2 steps) to 19 s (240 k-points, 10 steps) on 16 vCPUs (AMD EPYC), summing to 78 s.", "r²SCAN single point with band energies (9 atoms, 240 k-points, bands at 333 k-points): 14 s on 16 vCPUs (AMD EPYC).", "r²SCAN single point with density of states (9 atoms, 135 k-points, 1,080-point k-mesh for the density of states): 14 s on 16 vCPUs (AMD EPYC).", "r²SCAN+SOC single point with density of states (9 atoms, 135 k-points, 1,080-point k-mesh for the density of states): 46 s on 16 vCPUs (AMD EPYC).", "Together these used 73 vCPU-minutes."]}}